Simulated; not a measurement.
{"formula": "MgAlB4", "space_group": "Pbam", "property": "band gap", "method": {"name": "HSE06, without phonons or spin–orbit coupling", "program": "dft", "known_error": "In our tests HSE06 closed several narrow gaps, of up to 0.3 eV, and an optical one of 0.75 eV. A zero can also be false where the real crystal has a lower symmetry."}, "caution": "The crystal's structure or ground state is in some doubt; see the notes after the results.", "structure": {"cell": {"a": 5.884, "b": 11.311, "c": 3.353}, "sites": [["Mg", "4g", 0.128, 0.1507, 0], ["Al", "4g", 0.1414, 0.4092, 0], ["B", "4h", 0.0179, 0.6961, 0.5], ["B", "4h", 0.1156, 0.5501, 0.5], ["B", "4h", 0.1321, 0.9708, 0.5], ["B", "4h", 0.2018, 0.8137, 0.5]], "relaxed_in": "r²SCAN", "starting_structure": "a calculated one from the Open Quantum Materials Database"}, "values": {"band_gap_eV": 0.0}, "measured": ["Measured on MgAlB4 (phase not stated): band gap 0 eV (a metal, no gap)."], "ground_state": {"method": "r²SCAN", "program": "dft", "energy_above_hull_meV_per_atom": 44, "band_gap_eV": 0.0, "magnetic_order": "none"}, "notes_on_the_results": {"notes": ["The remaining notes are on the crystal's structure and ground state.", "The crystal lies 44 meV per atom above another structure of this formula, one from the Materials Project in space group P6/mmm."]}, "run_times": {"this_property": ["HSE06 single point with band energies (24 atoms, 64 k-points, bands at 8 k-points): 28 s on 16 vCPUs (Intel Xeon)."]}}